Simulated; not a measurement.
{"formula": "CaCu2Ge", "space_group": "P6_3/mmc", "property": "Bader charges", "method": {"name": "r²SCAN, with Bader's analysis of the density", "program": "our DFT code", "known_error": "In our tests on over 100 crystals, our DFT code's and VASP's mean charges of an element differed by 0.01 e in the median, and by about 0.3 e at most, in perchlorates, where our DFT code's match a calculation with all the electrons."}, "notes": ["A Bader charge is not an oxidation state: in a salt it's usually smaller, and in an alloy it also counts how the atoms share the space.", "Our own script averages the atoms' charges, and gives any maximum of the density on a bond between two like atoms of a non-metal or metalloid to those atoms.", "Electrons between the atoms, as in an electride, count as an atom's unless the density has a maximum there."], "values": {"mean_charges_e": {"Ca": 1.41, "Cu": -0.39, "Ge": -0.62}, "mean_basin_volumes_Å3": {"Ca": 14.7, "Cu": 17.7, "Ge": 23.5}}, "structure": {"cell": {"a": 4.151, "c": 9.857}, "sites": [["Ca", "2c", "1/3", "2/3", 0.25], ["Cu", "4f", "1/3", "2/3", 0.5469], ["Ge", "2a", 0, 0, 0]], "relaxed_in": "r²SCAN", "starting_structure": "a calculated one from the Alexandria database"}, "ground_state": {"method": "r²SCAN", "program": "our DFT code", "energy_above_hull_meV_per_atom": 82, "magnetic_order": "none"}, "run_times": {"this_property": ["Our DFT code, r²SCAN single point with Bader charges (8 atoms, 720 k-points): 19 s on 4 vCPUs (AMD EPYC)."]}}